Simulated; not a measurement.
{"formula": "Rb2HfF6", "space_group": "P-3m1", "property": "surface energy and band edges", "of": {"face": "(0 0 0 1)", "termination": "Rb, with 3 F at 0.35 Å beneath it as cut"}, "method": {"name": "r²SCAN on a slab, with HSE06 for the band edges that are marked so", "program": "dft", "known_error": "In our tests on ten faces, ionisation energies were on average 0.4 eV off in HSE06 and 0.8 in r²SCAN, and up to 1.1 and 1.7 too low (MgO), and seven faces' affinities 0.3 and 0.4 eV off on average, and up to 0.9 and 1.2; the surface energy is untested."}, "notes": ["The cut breaks 18.6 Rb–F (2.89 Å) bonds per nm², for the two new faces together.", "The slab is bare and stoichiometric. A learned potential (PET-OMat) chose its cut and starting positions, from which r²SCAN relaxed it, with its middle held. A reconstruction may have been missed.", "The values leave out spin–orbit coupling.", "The remaining notes are on the crystal's structure and ground state.", "The gap of a halide in r²SCAN is typically 25 to 35% too narrow, by our tests."], "caution": "Some of these results are doubtful; see the notes after them.", "structure": {"cell": {"a": 6.106, "c": 4.773}, "sites": [["Rb", "2d", "1/3", "2/3", 0.3032], ["Hf", "1a", 0, 0, 0], ["F", "6i", 0.1584, 0.8416, 0.7698]], "relaxed_in": "r²SCAN", "starting_structure": "a measured one from the Crystallography Open Database", "slab": {"atoms": 45, "thickness_A": 23.9, "surface_cell": {"a": 6.11, "b": 6.11, "gamma": 120.0}}}, "values": {"surface_energy_J_per_m2": 0.21, "ionisation_energy_eV": 8.52, "electron_affinity_eV": 0.34, "ionisation_energy_hse06_eV": 9.64, "electron_affinity_hse06_eV": 0.1, "tensile_surface_stress_averaged_over_directions_N_per_m": 0.0, "outer_atoms_move_out_from_slab_middle_A": {"Rb": -0.2}}, "ground_state": {"method": "r²SCAN", "program": "dft", "energy_above_hull_meV_per_atom": 0, "magnetic_order": "none"}, "notes_on_the_results": {"notes": ["The gap is wider than any in our tests, so the band edges may be off by more than in those."]}, "run_times": {"this_property": ["The learned potential PET-OMat, first guess at the structure, which DFT may not use (9 atoms): 7 s on 4 vCPUs (AMD EPYC).", "The learned potential PET-OMat, screening and relaxations of candidate slabs, 3 runs (at most 128 atoms): from 39 s (1 face) to 4.1 min (12 faces) on 16 vCPUs (Intel Xeon), summing to 5.4 min.", "r²SCAN relaxation in a fixed cell, 6 runs (cell with vacuum): from 10 s (27 atoms, 9 k-points, 5 steps) to 31 s (45 atoms, 9 k-points, 6 steps) on 16 vCPUs (AMD EPYC), summing to 1.7 min.", "r²SCAN single point, 8 runs: from 9 s (9 atoms, 96 k-points) to 34 s (27 atoms, 20 k-points, cell with vacuum) on 4 vCPUs (AMD EPYC), summing to 2.4 min.", "r²SCAN single point, 4 runs (cell with vacuum): from 13 s to 25 s (both of those: 45 atoms, 16 k-points) on 16 vCPUs (AMD EPYC), summing to 71 s.", "r²SCAN single point with band energies, 3 runs (cell with vacuum): from 18 s (45 atoms, 16 k-points, bands at 7 k-points) to 32 s (45 atoms, 16 k-points, bands at 13 k-points) on 16 vCPUs (AMD EPYC), summing to 81 s.", "r²SCAN single point with band energies, 2 runs (9 atoms, bands at 1 k-point): 7 s (36 k-points) and 7 s (60 k-points) on 4 vCPUs (AMD EPYC).", "HSE06 single point with band energies (9 atoms, 36 k-points, bands at 1 k-point): 12 s on 16 vCPUs (AMD EPYC).", "HSE06 single point, 3 runs (27 atoms, cell with vacuum): from 11 s to 28 s (both of those: 4 k-points) on 16 vCPUs (AMD EPYC), summing to 62 s.", "Together these used 3.1 vCPU-hours.", "These runs were for 3 cuts of its faces together."]}}